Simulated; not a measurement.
{"formula": "Ti2AlC", "space_group": "P6_3/mmc", "property": "dilute substitutional solute", "of": {"solute": "Sb"}, "method": {"name": "r²SCAN supercell, relaxed in a fixed cell and corrected for its strain", "program": "dft", "known_error": "In pure non-magnetic metals, plain r²SCAN missed 22 measured heats of solution by 0.13 eV on average and up to 0.5, 32 changes of volume by 0.6 Å³ and up to 3.8, with transition metals' the worst, and 18 bindings with a vacancy by 0.07 eV and up to 0.2, and all three heats at saturation were 0.3 to 0.7 eV too high; no compound was checked."}, "notes": ["One atom of Sb took the place of one of Al or Ti or C in a supercell of 96 atoms that repeats every 10.6 Å, and the atoms were relaxed in the fixed cell. Each of three unlike sites was calculated."], "values": {"replaces": "Al", "heat_of_solution_from_its_element_eV": -1.61, "chemical_potential_of_the_replaced_atom_for_that_heat_from_its_element_eV": -0.83, "heat_of_solution_at_saturation_eV": -0.66, "change_of_volume_Å3_per_solute_atom": 0.9, "strongest_binding_with_a_neighbouring_vacancy_that_is_not_rare_at_that_chemical_potential_eV": -0.07, "that_vacancy_is_of": "C"}, "structure": {"cell": {"a": 3.055, "c": 13.717}, "sites": [["Ti", "4f", "1/3", "2/3", 0.5834], ["Al", "2c", "1/3", "2/3", 0.25], ["C", "2a", 0, 0, 0]], "relaxed_in": "r²SCAN", "starting_structure": "a calculated one from the Materials Project"}, "ground_state": {"method": "r²SCAN", "program": "dft", "energy_above_hull_meV_per_atom": 0, "magnetic_order": "none"}, "notes_on_the_results": {"notes": ["Its heat of solution on Al is −1.61 eV, counted from rhombohedral Sb (space group R-3m), so dissolving it gives off heat. That is for the growth of the host that favours the solute most, with a chemical potential, counted from the element at 0 K, of −0.83 eV for Al, in equilibrium with solid Ti₃C₂ from Alexandria and solid Ti₃AlC from the Materials Project. The heat would be 3.73 eV on Ti and 4.51 eV on C, in the growth that favours each. So those differences needn't be site preferences. The Sb prefers the site of Al to that of Ti by 5.85 eV where the host is grown poorest in Al, the site of Al to that of Ti by 4.89 eV where it is poorest in Ti, and the site of Al to that of Ti by 5.74 eV where it is poorest in C. At saturation the heat on Al is −0.66 eV, with chemical potentials, counted from the elements at 0 K, of −0.50 eV for Sb and −0.38 eV for Al, in equilibrium with solid TiAl₂ from the Materials Project, solid Ti₃AlC₂ from the Materials Project and solid Ti₁₀CSb₆ (structure by analogy). That heat depends on how stable solid Ti₁₀CSb₆ really is, for which only a predicted structure was used. With little or no cost even then, it may dissolve far beyond the dilute limit, or form a compound that isn't listed.", "With the Sb on Al, relaxing moves the nearest atoms: 6 Ti by 0.01 Å outwards; 6 Al by 0.13 Å outwards. The Sb stays on the site, and as nearest neighbours has 6 Ti at 2.89 Å and 6 Al at 3.18 Å. By the cell's stress and the host's bulk modulus, each atom of Sb would swell the crystal by 0.9 Å³, or 6% of a mean atom's volume. This state has no moments, and no run started with one on the solute.", "On Ti the Sb would change the volume by +2.1 Å³, and has 3 C at 2.40 Å. On C it would change the volume by +21.2 Å³, and has 6 Ti at 2.44 Å.", "Its binding energy with a vacancy of C at 3.86 Å is −0.07 eV, so they repel. There the Sb, which is on Al, hardly moves towards the empty site or away. With other neighbours it is 0.35 eV for Ti at 2.89 Å and 0.24 eV for Al at 3.06 Å. Each is counted from the solute and the vacancy in cells of their own, with every cell corrected for its strain. A lone vacancy takes 1.30 eV on C, 2.21 eV on Al and 5.34 eV on Ti, in the growth for which the heat of solution is given. The vacancies' order may differ at other chemical potentials. No other form of a vacancy was sought, such as one in which another element's atom has moved in or two neighbours have bonded, and that can be much cheaper. A kind that takes over 0.3 eV more than the cheapest is rare, and its binding doesn't count.", "No site between the atoms was calculated. Each cell without a vacancy was relaxed again after the Sb had been pushed 0.3 Å off its place, so that no symmetry could hold it. That gained no more than 0.02 eV. The cells with a vacancy kept their starting symmetry. A lower form may still have been missed. Zero-point motion and the entropy of vibrations are left out."]}, "run_times": {"this_property": ["Choice of a supercell: 2 s on 16 vCPUs (Intel Xeon).", "r²SCAN single point, 4 runs: from 13 s (8 atoms, 2,160 k-points) to 5.7 min (95 atoms, 18 k-points, spin-polarised) on 4 vCPUs, summing to 6.4 min.", "r²SCAN single point, 17 runs: from 54 s (96 atoms, 18 k-points, spin-polarised) to 6.9 min (95 atoms, 180 k-points) on 16 vCPUs, summing to 54 min.", "r²SCAN relaxation in a fixed cell, 21 runs (18 k-points): from 42 s (96 atoms, 4 steps) to 8.6 min (96 atoms, 5 steps) on 16 vCPUs, summing to 44 min.", "Together these used 27 vCPU-hours.", "Its runs, timed or not, include those on the perfect crystal, but not any shared ones behind its elements' energies and its competing phases."]}}